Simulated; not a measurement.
{"series": "Capture at the (+3/+2) level of As_Ga in zinc-blende GaAs, alone and with a neighbouring defect", "what_changes": "the neighbour", "about": "These values are gathered from the members' own records, and the series may have further members that aren't given here. A pair of members is compared in the methods that have both. The methods disagree on it if two put it in opposite orders, each by more than any stated margin, and it's otherwise too close to tell if one is within that margin. Signs are counted likewise. A percentage is null where the mean size is within the margin. Agreement between methods doesn't show that they're right.", "quantities": [{"quantity": "the level above the valence band, in eV", "methods_and_checks": ["DFT, in supercells of 120 to 224 sites, with the screened hybrid HSE06, r²SCAN with 1/ε∞ of exact exchange (DD-r²SCAN), the middle-range hybrid HISS and plain r²SCAN. Each has its own band edges and its own curves, along the line between the two charges' minima. A small v is a vacancy. HSE06's levels passed their lab check, missing 55 measured ones, mostly in Si, Ge and GaN, by 0.13 eV on average (10% of the gap), while HISS's and r²SCAN's failed it. HSE06's differences within a host missed by 0.14 eV, nearly their own mean size, its only three in oxides were about 0.4 eV too shallow, and no gate oxide or silicon nitride was checked."], "members": [{"member": "As_Ga–Si_Ga", "note": "Its own record has further notes. It's outside the gap in r²SCAN.", "DD-r²SCAN": 0.08, "HISS": 0.32, "r²SCAN": -0.11}, {"member": "As_Ga–As_Ga", "note": "Its own record has further notes. It's outside the gap in HSE06 and r²SCAN.", "HSE06": 0.0, "DD-r²SCAN": 0.02, "r²SCAN": -0.18}, {"member": "As_Ga–Sn_Ga", "note": "Its own record has further notes. It's outside the gap in r²SCAN.", "HSE06": 0.23, "DD-r²SCAN": 0.16, "HISS": 0.41, "r²SCAN": -0.04}]}, {"quantity": "the mean of the two charges' relaxation energies, in eV", "methods_and_checks": ["DFT, in supercells of 120 to 224 sites, with the screened hybrid HSE06, r²SCAN with 1/ε∞ of exact exchange (DD-r²SCAN), the middle-range hybrid HISS and plain r²SCAN. Each has its own band edges and its own curves, along the line between the two charges' minima. A small v is a vacancy. These missed their lab check: 20 in HSE06, mostly in GaN, were too large by 0.17 eV on average (53% of their mean), as an offset and not a factor, though changes within a host were good to 28%."], "members": [{"member": "As_Ga–Si_Ga", "note": "Its own record has further notes."}, {"member": "As_Ga–As_Ga", "note": "Its own record has further notes."}, {"member": "As_Ga–Sn_Ga", "note": "Its own record has further notes."}]}, {"quantity": "the classical barrier to capturing a hole, in eV, where the level is in the gap and the curves give one under 2.5", "methods_and_checks": ["DFT, in supercells of 120 to 224 sites, with the screened hybrid HSE06, r²SCAN with 1/ε∞ of exact exchange (DD-r²SCAN), the middle-range hybrid HISS and plain r²SCAN. Each has its own band edges and its own curves, along the line between the two charges' minima. A small v is a vacancy. These missed their lab check: half of 16 in HSE06 were 0.12 to 2.3 eV where the measured activation energy is under 0.09, so a high one doesn't show that the real capture is slow."], "members": [{"member": "As_Ga–Si_Ga", "note": "Its own record has further notes.", "HSE06": 0.0, "DD-r²SCAN": 0.02, "HISS": 0.0}, {"member": "As_Ga–As_Ga", "note": "Its own record has further notes.", "DD-r²SCAN": 0.05, "HISS": 0.01}, {"member": "As_Ga–Sn_Ga", "note": "Its own record has further notes.", "HSE06": 0.01, "DD-r²SCAN": 0.0, "HISS": 0.06}], "agreement": {"margin": 0.03, "all methods": {"on_each_member's_sign": {"agree": 0, "disagree": 0, "too_close_to_tell": 3}, "on_each_pair's_order": {"agree": 0, "disagree": 1, "too_close_to_tell": 2}}, "HISS against DD-r²SCAN": {"on_each_member's_sign": {"agree": 0, "disagree": 0, "too_close_to_tell": 3}, "on_each_pair's_order": {"agree": 0, "disagree": 1, "too_close_to_tell": 2}, "mean_difference": 0.0, "mean_absolute_difference_as_percent_of_the_mean_size": null, "mean_absolute_difference_in_changes_between_members_as_percent_of_their_mean_size": 200.0}, "HSE06 against DD-r²SCAN": {"on_each_member's_sign": {"agree": 0, "disagree": 0, "too_close_to_tell": 2}, "on_each_pair's_order": {"agree": 0, "disagree": 0, "too_close_to_tell": 1}, "mean_difference": -0.005, "mean_absolute_difference_as_percent_of_the_mean_size": null, "mean_absolute_difference_in_changes_between_members_as_percent_of_their_mean_size": null}}}]}